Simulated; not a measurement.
{"formula": "Ba2AuSb2", "space_group": "C2/m", "property": "Mössbauer parameters", "of": {"nucleus": "121Sb"}, "method": {"name": "r²SCAN+rVV10", "program": "dft", "known_error": "In our tests its isomer shifts missed 16 measured ones by 0.5 mm/s on average, and its quadrupole couplings missed 83 measured ones of various elements, three of them Sb's, by 10% in the median."}, "notes": ["The parameters are for atoms at rest. Velocities are for the γ ray of 37.13 keV. The coupling is eQVzz, for the ground level's tabulated quadrupole moment Q of −543 mb (Stone, IAEA, INDC(NDS)-0833, 2021). A site's number counts its element's sites in the structure's order.", "The isomer shift is against InSb, from the density at the nucleus by a straight line that is fitted to the measured shifts of 16 sites. In our tests that line put InSb itself at +0.47 mm/s, and not at zero. How well it ranks similar crystals hasn't been tested.", "Spin–orbit coupling is left out, which can move the gradients at and beside Au and Sb. In our tests it moved some heavy elements' by next to nothing, and Bi's in Bi₂Se₃ by over half.", "Where the asymmetry is near 1, the signs and Vzz's axis say little."], "caution": "Some of these results are doubtful; see the notes after them.", "structure": {"cell": {"a": 12.523, "b": 4.759, "c": 12.289, "beta": 111.08}, "sites": [["Ba", "4i", 0.0771, 0, 0.4012], ["Ba", "4i", 0.308, 0, 0.8537], ["Au", "4i", 0.4236, 0, 0.1838], ["Sb", "4i", 0.0544, 0, 0.9151], ["Sb", "4i", 0.3392, 0, 0.3603]], "relaxed_in": "r²SCAN+rVV10", "starting_structure": "a calculated one from the Alexandria database"}, "values": {"sites": {"Sb1": {"isomer_shift_mm_per_s": 0.53, "quadrupole_coupling_mm_per_s": 14.08, "Vzz_1e21_V_per_m2": 32.1, "asymmetry": 1.0}, "Sb2": {"isomer_shift_mm_per_s": 0.95, "quadrupole_coupling_mm_per_s": -9.89, "Vzz_1e21_V_per_m2": 22.6, "asymmetry": 0.13, "Vzz_axis": "towards a neighbouring Au"}}, "mean_isomer_shift_mm_per_s": 0.74}, "ground_state": {"method": "r²SCAN+rVV10", "program": "dft", "energy_above_hull_meV_per_atom": 52, "magnetic_order": "none"}, "notes_on_the_results": {"notes": ["At Sb1 the asymmetry is so near 1 that the quadrupole coupling and Vzz have no sign.", "By Löwdin's projections, Sb1's valence shell holds 1.58 s and 3.70 p electrons, of which the p orbital along the axis of Vzz holds 0.97 electrons, and the two across it 1.36 each on average; Sb2's valence shell holds 1.55 s and 3.91 p electrons, of which the p orbital along the axis of Vzz holds 1.20 electrons, and the two across it 1.36 each on average. These counts move charge from anions to cations, so they compare only between sites with like neighbours, and to about 0.03 electron. In our tests such counts followed large changes of a gradient, but not always those of about 10%. In a few test crystals an s electron was worth about −19 mm/s of shift, and a p electron +1."]}, "run_times": {"this_property": ["r²SCAN+rVV10 single point with electric field gradients, 2 runs (10 atoms): 28 s (675 k-points) and 41 s (1,152 k-points) on 16 vCPUs (AMD EPYC).", "r²SCAN+rVV10 single point (10 atoms, 288 k-points): 23 s on 16 vCPUs (AMD EPYC).", "Together these used 25 vCPU-minutes."]}}